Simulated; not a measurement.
{"formula": "La5Si3", "space_group": "I4/mcm", "property": "surface energy and work function", "of": {"face": "(1 1 2)", "termination": "half a plane of La, with La at 0.67 Å beneath it as cut"}, "method": {"name": "r²SCAN on a slab", "program": "dft", "known_error": "In our r²SCAN tests on four faces of Fe and Ni, work functions were 0.25 to 1.0 eV too low, and Fe's mean surface energy matched measurement; other magnets' are untested."}, "notes": ["Those differ slightly, which adds to the error of any difference between the runs, and can by itself fail a check.", "The slab was started in the crystal's magnetic order, and no other was tried at the face.", "The surface stress is rough: in our test on one face of a metal, it went from 0.8 to 1.9 N/m with the mesh and the thickness.", "The moments are sizes, for each element's outermost atoms, however deep those lie. Each is within a sphere whose radius is about 0.4 of its atom's shortest bond, so a change in that bond at the face changes the value by that alone.", "The cut leaves half of one plane on each side, and a face that ends in a whole plane can have very different values.", "The cut breaks 15.6 La–La (3.31 to 4.08 Å) and 15.6 La–Si (3.15 to 3.51 Å) bonds per nm², for the two new faces together.", "The slab is bare and stoichiometric. A learned potential (PET-OMat) chose its cut and starting positions, from which r²SCAN relaxed it, with its middle held. A reconstruction may have been missed, and no other thickness was tried.", "The remaining notes are on the crystal's structure and ground state.", "r²SCAN can give a metal moments that are too large, or that the real one lacks, and can choose the wrong order."], "caution": "Some of these results are doubtful; see the notes after them.", "values": {"surface_energy_J_per_m2": 0.9, "work_function_eV": 2.55, "tensile_surface_stress_averaged_over_directions_N_per_m": 1.2, "outer_atoms_move_out_from_slab_middle_A": {"La": -0.28}, "moment_within_spheres_of_topmost_atoms_μB": {"La": 0.29}, "their_moment_within_spheres_in_the_crystal_μB": {"La": 0.35}}, "structure": {"cell": {"a": 8.035, "c": 14.037}, "sites": [["La", "4c", 0, 0, 0], ["La", "16l", 0.1789, 0.6789, 0.1471], ["Si", "4a", 0, 0, 0.25], ["Si", "8h", 0.3887, 0.8887, 0]], "relaxed_in": "r²SCAN", "starting_structure": "a measured one from the Crystallography Open Database", "slab": {"atoms": 48, "thickness_A": 13.2, "surface_cell": {"a": 9.03, "b": 11.36, "gamma": 90.0}}}, "ground_state": {"method": "r²SCAN", "program": "dft", "energy_above_hull_meV_per_atom": 0, "magnetic_order": "ferromagnetic"}, "notes_on_the_results": {"notes": ["The final run, on a finer mesh than the relaxation's, leaves forces of up to 0.09 eV/Å, so the moves are rough.", "Another cut of this face gives 0.91 J/m², as the mean of its two sides.", "The remaining notes are on the crystal's structure and ground state.", "Learned potentials relaxed some other structures of this formula and put them higher, and DFT didn't calculate them, so one may still be lower."]}, "run_times": {"this_property": ["The learned potential PET-OMat, first guess at the structure, which DFT may not use (16 atoms): 8 s on 4 vCPUs (AMD EPYC).", "The learned potential PET-OMat, screening and relaxations of candidate slabs, 3 runs (at most 96 atoms): from 82 s (1 face) to 4.5 min (14 faces) on 16 vCPUs, summing to 7.4 min.", "r²SCAN relaxation in a fixed cell, 8 runs (spin-polarised, cell with vacuum): from 1.9 min (32 atoms, 25 k-points, 5 steps) to 11 min (64 atoms, 12 k-points, 7 steps) on 16 vCPUs (AMD EPYC), summing to 42 min.", "r²SCAN single point, 7 runs: from 39 s (16 atoms, 490 k-points) to 7.3 min (32 atoms, 42 k-points, spin-polarised, cell with vacuum) on 16 vCPUs (AMD EPYC), summing to 23 min.", "r²SCAN single point (64 atoms, 24 k-points, spin-polarised, cell with vacuum): 6.5 min on 32 vCPUs (AMD EPYC).", "r²SCAN single point, 3 runs (spin-polarised): from 30 min (48 atoms, 30 k-points, cell with vacuum) to 48 min (32 atoms, 240 k-points) on 16 vCPUs (AMD EPYC), summing to 2.1 h.", "r²SCAN single point (48 atoms, 30 k-points, spin-polarised, cell with vacuum): 88 min on 32 vCPUs (Intel Xeon).", "r²SCAN relaxation in a fixed cell, 2 runs (48 atoms, 16 k-points, spin-polarised, cell with vacuum): 80 min (8 steps) and 84 min (9 steps) on 16 vCPUs (AMD EPYC).", "r²SCAN relaxation in a fixed cell (48 atoms, 16 k-points, spin-polarised, cell with vacuum, 5 steps): 2.2 h on 32 vCPUs (AMD EPYC).", "r²SCAN relaxation in a fixed cell, with its SCF unconverged (48 atoms, 16 k-points, spin-polarised, cell with vacuum): 45 min on 16 vCPUs (AMD EPYC).", "r²SCAN single point, with its SCF unconverged (48 atoms, 30 k-points, spin-polarised, cell with vacuum): 92 min on 16 vCPUs (AMD EPYC).", "Together these used 254 vCPU-hours.", "These runs were for 6 cuts of its faces together."]}}